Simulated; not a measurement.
{"formula": "Fe2O(PO4)", "space_group": "C2/c", "property": "magnetic ground state among collinear orders", "method": {"name": "r²SCAN+U (U = 2.5 eV on Fe)", "program": "dft", "known_error": "On oxides and halides with a U in our tests, it told rightly whether a magnet has a net moment or is an antiferromagnet in 158 of 184, missed measured ordered moments by 0.3 μB on average, and gave an order to 10 of 11 that really have none."}, "notes": ["The moments are spins alone, and a site's is that within a sphere whose radius is about 0.4 of its atom's shortest bond.", "A label such as Fe1 counts that element's sites, in the structure's order.", "In our tests on oxides, the gap in r²SCAN with a U missed measured ones by 0.5 eV on average, and was about as often too wide as too narrow."], "caution": "Some of these results are doubtful; see the notes after them.", "structure": {"cell": {"a": 7.598, "b": 7.594, "c": 7.279, "beta": 121.05}, "sites": [["Fe", "4a", 0, 0, 0], ["Fe", "4c", 0.25, 0.25, 0], ["P", "4e", 0, 0.3753, 0.25], ["O", "4e", 0, 0.8872, 0.25], ["O", "8f", 0.0379, 0.2571, 0.1031], ["O", "8f", 0.1878, 0.4951, 0.3738]], "relaxed_in": "r²SCAN+U (U = 2.5 eV on Fe)", "starting_structure": "a measured one from the Crystallography Open Database"}, "values": {"magnetic_order": "antiferromagnetic", "kind_of_order_is_decided_in_this_method": true, "net_moment_μB_per_formula_unit": 0.0, "site_moments_μB": {"Fe1": [3.93, -3.93], "Fe2": [3.64, -3.64], "O2": [0.07, -0.07], "O3": [0.07, -0.07]}, "list_of_orders": [{"order": "the ground state's order (spins opposed in none of the Fe1–Fe2 pairs at 2.69 Å, all of the Fe1–Fe1 pairs at 3.65 Å and all of the Fe2–Fe2 pairs at 3.66 Å)", "energy_meV_per_magnetic_atom": -56}, {"order": "spins opposed in none of the Fe1–Fe2 pairs at 2.69 Å, half of the Fe1–Fe1 pairs at 3.65 Å and half of the Fe2–Fe2 pairs at 3.66 Å", "energy_meV_per_magnetic_atom": -29}, {"order": "parallel spins", "energy_meV_per_magnetic_atom": 0}, {"order": "spins opposed in all of the Fe1–Fe2 pairs at 2.69 Å, none of the Fe1–Fe1 pairs at 3.65 Å and none of the Fe2–Fe2 pairs at 3.66 Å", "energy_meV_per_magnetic_atom": 83}]}, "ground_state": {"method": "r²SCAN+U", "program": "dft", "energy_above_hull_meV_per_atom": 2}, "notes_on_the_results": {"notes": ["By their coarse meshes of k-points, the list's energies can be several meV off.", "Spins are parallel out to 2.69 Å, and opposed in all of the Fe1–Fe1 pairs at 3.64 Å and in all of the Fe1–Fe2 pairs at 3.65 Å. The spins form alternating (001) layers, 3.1 Å apart.", "This is the lowest state found from 15 collinear starts. The list's distances and energies, per Fe, are from rougher runs with fewer k-points, on the structure relaxed from parallel spins. With the two compared states relaxed and with the full k-points, this state lies 58 meV per Fe below parallel spins. The list leaves out further states, from +5.3 up. In the list, the state at 0 is a metal.", "The electrons with a U may settle in several states, and this is the lowest that a search found in this cell."]}}